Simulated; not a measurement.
{"formula": "La2Be2GeO7", "space_group": "P-42_1m", "property": "spin–orbit splittings at the band edges", "method": {"name": "r²SCAN with spin–orbit coupling", "program": "dft", "known_error": "In our tests on 11 semiconductors with no atom heavier than tellurium, r²SCAN's split-off energies were typically 5% under the measured ones (in Carrier and Wei, arXiv:cond-mat/0403409), while its gaps are usually too narrow, and its spin splittings have had only one test against measurement (Sakano et al., arXiv:1205.3005)."}, "notes": ["The bands, and so the gap, were made self-consistent with spin–orbit coupling, with no atom moved.", "The remaining notes are on the crystal's structure and ground state.", "The gap in r²SCAN is typically 20 to 30% too narrow, by our tests."], "structure": {"cell": {"a": 7.682, "c": 4.959}, "sites": [["La", "4e", 0.1608, 0.6608, 0.498], ["Be", "4e", 0.3672, 0.8672, 0.0372], ["Ge", "2a", 0, 0, 0], ["O", "2c", 0, 0.5, 0.8357], ["O", "4e", 0.3577, 0.8577, 0.7191], ["O", "8f", 0.077, 0.1735, 0.803]], "relaxed_in": "r²SCAN", "starting_structure": "a measured one from the Crystallography Open Database"}, "values": {"r²SCAN_gap_without_the_coupling_eV": 4.91, "r²SCAN_gap_with_the_coupling_eV": 4.9, "valence_top_at": "Γ", "conduction_bottom_at": "Γ", "valence_spin_splitting_meV": 0, "valence_spin_splitting_coefficient_α_eV_Å": "under 0.05", "conduction_spin_splitting_meV": 0, "conduction_spin_splitting_coefficient_α_eV_Å": "under 0.05"}, "ground_state": {"method": "r²SCAN", "program": "dft", "energy_above_hull_meV_per_atom": 0, "magnetic_order": "none"}, "notes_on_the_results": {"notes": ["Without the coupling, neither edge is a threefold level that lies clear of the other bands, so no split-off energy is given.", "Spins at the valence edge: the band's two branches lie within 1 meV of each other. Near Γ they have no splitting that is linear in k, or one with a coefficient under 0.05 eV Å.", "Spins at the conduction edge: the band's two branches lie within 1 meV of each other. Near Γ they have no splitting that is linear in k, or one with a coefficient under 0.05 eV Å. The fit gives about 0.008, which is too small to be resolved here."]}, "run_times": {"this_property": ["r²SCAN+SOC single point with band energies (24 atoms, 45 k-points, with a search for the band edges over many further k-points): 76 s on 16 vCPUs (AMD EPYC)."]}}